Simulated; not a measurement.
{"formula": "K3Y2US6", "space_group": "C2/m", "property": "band gap", "method": {"name": "HSE06, without phonons or spin–orbit coupling", "program": "dft", "known_error": "We have no test on such magnets, and in our tests on four magnetic dioxides of actinides HSE06 missed the measured gap by 0.3 eV on average."}, "notes": ["The least direct gap is taken within one spin.", "HSE06's band edges were sought on its k-mesh, at points where the ground state's bands lie at or near their edges, and where its own levels pointed to a narrower gap. So a place that symmetry doesn't fix is usually taken from those bands, and is only rough.", "HSE06 with spin–orbit coupling isn't set up here for magnets.", "Spin–orbit coupling, which is left out, splits a partly filled f shell, and may change this gap markedly.", "Coordinates of k are in the reciprocal axes of the conventional cell.", "The remaining notes are on the crystal's structure and ground state.", "A partly filled 5f shell has several states in r²SCAN, and a calculation can end in one that is up to 0.1 eV per atom above the lowest, with another gap and another ranking of the magnetic orders.", "The ground state's moments on uranium are the spins alone, without the orbital moments that spin–orbit coupling brings. The real moments on uranium, and their order, may be quite different, or they may vanish.", "r²SCAN puts the filled 5f levels of uranium too high and the empty ones too low, so the real gap may be much wider than r²SCAN's.", "r²SCAN+rVV10 can choose the wrong magnetic order, or give one to a crystal that really has none."], "caution": "The crystal's structure or ground state is in some doubt; see the notes after the results.", "structure": {"cell": {"a": 7.049, "b": 12.209, "c": 7.646, "beta": 107.9}, "sites": [["K", "2a", 0, 0, 0], ["K", "4g", 0, 0.3339, 0], ["Y", "4h", 0, 0.1667, 0.5], ["U", "2d", 0, 0.5, 0.5], ["S", "4i", 0.2288, 0, 0.7061], ["S", "8j", 0.2387, 0.33, 0.7062]], "relaxed_in": "r²SCAN+rVV10", "starting_structure": "a calculated one from the Alexandria database"}, "values": {"band_gap_eV": 0.99, "gap_type": "indirect", "valence_top_at": "near k = (0.67, 0, −0.54)", "conduction_bottom_at": "zone-boundary point k = (0, 1, 0)", "least_direct_gap_eV": 1.04, "least_direct_gap_at": "zone-boundary point k = (0, 1, 0)", "band_gap_with_spin_orbit_eV": null}, "ground_state": {"method": "r²SCAN+rVV10", "program": "dft", "energy_above_hull_meV_per_atom": 7, "band_gap_eV": 0.14, "band_gap_with_spin_orbit_eV": 0.0, "magnetic_order": "ferromagnetic", "kind_of_order_is_decided_in_this_method": false}, "notes_on_the_results": {"notes": ["Both edges belong to the majority spin.", "The remaining notes are on the crystal's structure and ground state.", "The magnetic order is undecided, since the lowest states are too close to rank with confidence. The spins lie 7.0 Å or more apart and hardly couple, so they would be paramagnetic at all but the lowest temperatures.", "The gap depends on the order: in r²SCAN+rVV10 and on the same k-points, another state, with opposed spins and no net moment, has a gap that is 0.07 eV wider."]}, "run_times": {"this_property": ["HSE06 single point with band energies, 2 runs (12 atoms, 3×3×3 k-mesh, bands at 8 k-points, spin-polarised): 4.4 to 4.9 min each on 16 vCPUs (Intel Xeon).", "PBEsol+U single point, 2 runs (12 atoms, 8 k-points, spin-polarised): 16 to 53 s each on 4 vCPUs (Intel Xeon).", "PBEsol+U search for the lowest filling of the orbitals (12 atoms, 8 k-points, spin-polarised, light settings): 2.8 min on 4 vCPUs (Intel Xeon).", "Together these used 2.7 vCPU-hours."]}}